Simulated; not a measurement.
{"formula": "C6H10N2O2", "space_group": "P-1", "property": "electric field gradients and quadrupole couplings", "method": {"name": "r²SCAN+rVV10", "program": "dft", "known_error": "In our tests on 74 crystals, 83 quadrupole couplings of various elements lay typically 10% from the measured ones, and within 25% four times in five, though small ones can be far off."}, "notes": ["The gradients are for atoms at rest. Vzz is the tensor's principal value of largest size. A coupling is the size of eQVzz/h, for the isotope's tabulated quadrupole moment Q (Stone, IAEA, INDC(NDS)-0833, 2021). A site's number counts its element's sites in the structure's order.", "Our tests had no ²H, and no ¹⁴N in a molecule. Where water or a CH₃, NH₃ or NH₄ group turns, a measured coupling is an average, and can be far smaller.", "The remaining notes are on the crystal's structure and ground state.", "In a crystal of molecules, the gap in r²SCAN+rVV10 was typically 35 to 45% narrower than by G₀W₀ in our tests."], "caution": "Some of these results are doubtful; see the notes after them.", "structure": {"cell": {"a": 6.287, "b": 6.438, "c": 8.113, "alpha": 80.55, "beta": 78.62, "gamma": 89.25}, "sites": [["C", "2i", 0.0195, 0.2358, 0.2026], ["C", "2i", 0.0594, 0.1246, 0.6633], ["C", "2i", 0.1572, 0.9361, 0.7554], ["C", "2i", 0.2298, 0.1158, 0.2158], ["C", "2i", 0.3031, 0.751, 0.3577], ["C", "2i", 0.3929, 0.6557, 0.1983], ["H", "2i", 0.0073, 0.6573, 0.7043], ["H", "2i", 0.0275, 0.329, 0.0769], ["H", "2i", 0.2148, 0.6234, 0.4509], ["H", "2i", 0.1969, 0.9806, 0.8707], ["H", "2i", 0.3201, 0.0871, 0.0916], ["H", "2i", 0.3092, 0.8935, 0.6787], ["H", "2i", 0.3379, 0.1972, 0.2753], ["H", "2i", 0.3228, 0.4098, 0.7201], ["H", "2i", 0.3551, 0.5137, 0.9043], ["H", "2i", 0.4352, 0.8074, 0.4096], ["O", "2i", 0.1554, 0.2903, 0.5894], ["O", "2i", 0.2848, 0.6593, 0.0862], ["N", "2i", 0.1542, 0.9156, 0.3231], ["N", "2i", 0.4152, 0.436, 0.8049]], "relaxed_in": "r²SCAN+rVV10", "starting_structure": "a measured one from the Crystallography Open Database"}, "values": {"sites": {"C1": {"Vzz_1e21_V_per_m2": 1.19, "asymmetry": 0.89}, "C2": {"Vzz_1e21_V_per_m2": 3.74, "asymmetry": 0.48}, "C3": {"Vzz_1e21_V_per_m2": 0.54, "asymmetry": 0.52}, "C4": {"Vzz_1e21_V_per_m2": 3.04, "asymmetry": 0.19}, "C5": {"Vzz_1e21_V_per_m2": 2.7, "asymmetry": 0.56}, "C6": {"Vzz_1e21_V_per_m2": 3.84, "asymmetry": 0.3}, "H1": {"Vzz_1e21_V_per_m2": 2.73, "asymmetry": 0.04, "isotope": "2H", "quadrupole_coupling_size_MHz": 0.189, "highest_NQR_line_MHz": 0.143}, "H2": {"Vzz_1e21_V_per_m2": 2.82, "asymmetry": 0.02, "isotope": "2H", "quadrupole_coupling_size_MHz": 0.195, "highest_NQR_line_MHz": 0.147}, "H3": {"Vzz_1e21_V_per_m2": 2.55, "asymmetry": 0.05, "isotope": "2H", "quadrupole_coupling_size_MHz": 0.176, "highest_NQR_line_MHz": 0.134}, "H4": {"Vzz_1e21_V_per_m2": 2.74, "asymmetry": 0.01, "isotope": "2H", "quadrupole_coupling_size_MHz": 0.189, "highest_NQR_line_MHz": 0.143}, "H5": {"Vzz_1e21_V_per_m2": 2.66, "asymmetry": 0.05, "isotope": "2H", "quadrupole_coupling_size_MHz": 0.184, "highest_NQR_line_MHz": 0.14}, "H6": {"Vzz_1e21_V_per_m2": 2.82, "asymmetry": 0.02, "isotope": "2H", "quadrupole_coupling_size_MHz": 0.195, "highest_NQR_line_MHz": 0.147}, "H7": {"Vzz_1e21_V_per_m2": 2.71, "asymmetry": 0.06, "isotope": "2H", "quadrupole_coupling_size_MHz": 0.187, "highest_NQR_line_MHz": 0.143}, "H8": {"Vzz_1e21_V_per_m2": 3.15, "asymmetry": 0.18, "isotope": "2H", "quadrupole_coupling_size_MHz": 0.218, "highest_NQR_line_MHz": 0.173}, "H9": {"Vzz_1e21_V_per_m2": 2.93, "asymmetry": 0.17, "isotope": "2H", "quadrupole_coupling_size_MHz": 0.203, "highest_NQR_line_MHz": 0.161}, "H10": {"Vzz_1e21_V_per_m2": 2.67, "asymmetry": 0.07, "isotope": "2H", "quadrupole_coupling_size_MHz": 0.185, "highest_NQR_line_MHz": 0.142}, "O1": {"Vzz_1e21_V_per_m2": -13.6, "asymmetry": 0.44, "isotope": "17O", "quadrupole_coupling_size_MHz": 8.44, "highest_NQR_line_MHz": 2.44}, "O2": {"Vzz_1e21_V_per_m2": -13.5, "asymmetry": 0.4, "isotope": "17O", "quadrupole_coupling_size_MHz": 8.39, "highest_NQR_line_MHz": 2.44}, "N1": {"Vzz_1e21_V_per_m2": -8.32, "asymmetry": 0.13, "Vzz_axis": "at 82° to its shortest bond (to C)", "isotope": "14N", "quadrupole_coupling_size_MHz": 4.11, "highest_NQR_line_MHz": 3.22}, "N2": {"Vzz_1e21_V_per_m2": -5.89, "asymmetry": 0.34, "Vzz_axis": "at 88° to the line to its nearest atom, an H", "isotope": "14N", "quadrupole_coupling_size_MHz": 2.91, "highest_NQR_line_MHz": 2.43}}}, "ground_state": {"method": "r²SCAN+rVV10", "program": "dft", "energy_above_hull_meV_per_atom": 115, "magnetic_order": "none"}, "notes_on_the_results": {"notes": ["By Löwdin's projections, N1's p orbital along the axis of Vzz holds 1.57 electrons, and the two across it 1.17 each on average; N2's p orbital along the axis of Vzz holds 1.63 electrons, and the two across it 1.30 each on average. These counts move charge from anions to cations, so they compare only between sites with like neighbours, and to about 0.03 electron. In our tests such counts followed large changes of a gradient, but not always those of about 10%.", "Where the asymmetry is near 1, Vzz's sign and axis say little.", "The remaining notes are on the crystal's structure and ground state.", "Its volume ends 5% smaller than in the measured structure from which it began. The calculation leaves out thermal and zero-point expansion.", "Learned potentials relaxed some other structures of this formula and put them higher, and DFT didn't calculate them, so one may still be lower."]}, "run_times": {"this_property": ["r²SCAN+rVV10 single point with electric field gradients (40 atoms, 120 k-points): 14 s on 16 vCPUs (AMD EPYC).", "r²SCAN+rVV10 single point (40 atoms, 120 k-points): 20 s on 16 vCPUs (AMD EPYC).", "Together these used 9.1 vCPU-minutes."]}}